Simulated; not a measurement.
{"material": "amorphous Zn₄₆In₃₂Ga₂₂ oxide", "nominal_atomic_percent": {"Ga": 9.69, "In": 14.1, "O": 55.95, "Zn": 20.26}, "how_its_cells_were_made": "The learned potential PET-MAD-S 1.6 cooled 6 melts of about 101 atoms (starting temperature 3000 to 3500 K) at 66 to 77 K/ps, with its pressure corrected to DFT's, to 45% of their starting temperature, and then to 300 K in a few ps. VASP, in r²SCAN+rVV10 without spin, then relaxed each glass's atoms and volume at 0 K. Springs kept the hot anions from pairing. So fast a quench leaves more disorder than a real glass has, and the composition may really crystallise or unmix.", "cell": "Number 2 of 6. One cell's values scatter about the glass's.", "atoms_in_the_cell": {"Ga": 10, "In": 14, "O": 57, "Zn": 21}, "structure": {"method": "A learned potential's quench, last relaxed in r²SCAN+rVV10 by our DFT code.", "cubic_cell_side_angstrom": 10.784, "positions_angstrom": {"Ga": [[6.95, 4.64, 6.16], [5.68, 8.23, 9.27], [6.42, 3.78, 0.64], [1.97, 3.38, 9.74], [5.07, 2.92, 8.45], [0.76, 4.11, 3.03], [10.35, 6.65, 3.98], [1.83, 5.76, 7.82], [2.25, 8.6, 9.89], [9.23, 0.51, 5.56]], "In": [[6.1, 10.6, 7.04], [8.01, 6.74, 0.95], [9.97, 2.94, 7.92], [0.11, 0.61, 10.37], [3.38, 3.23, 1.84], [7.93, 5.56, 8.8], [3.2, 1.4, 4.74], [2.16, 6.16, 1.28], [8.23, 8.24, 6.86], [3.06, 9.08, 7.07], [5.25, 5.63, 3.22], [9.83, 3.93, 0.4], [9.69, 9.32, 2.14], [4.83, 8.43, 1.35]], "O": [[3.09, 9.46, 0.59], [7.12, 4.98, 4.33], [9.46, 7.04, 8.08], [9.43, 2.6, 2.33], [7.88, 4.59, 1.43], [6.73, 6.85, 9.98], [2.91, 4.52, 0.09], [1.2, 7.38, 0.04], [1.05, 7.67, 3.94], [3.35, 2.38, 8.96], [6.52, 1.95, 0.86], [6.74, 8.48, 5.23], [4.47, 2.29, 3.4], [8.79, 0.6, 10.56], [8.64, 3.21, 9.53], [2.58, 2.65, 6.26], [10.2, 4.79, 4.12], [4.35, 0.01, 5.91], [2.49, 4.82, 3.06], [10.16, 10.51, 4.1], [5.24, 9.99, 2.84], [5.87, 4.14, 9.66], [0.76, 2.57, 0.15], [5.02, 8.56, 7.58], [0.45, 1.34, 8.41], [4.39, 5.62, 5.09], [9.18, 7.36, 2.73], [0.78, 4.35, 8.67], [1.29, 2.48, 3.7], [5.9, 1.24, 8.66], [7.37, 0.52, 5.46], [9.43, 9.95, 6.77], [3.69, 7.05, 2.47], [0.36, 10.75, 1.58], [1.08, 5.29, 6.16], [1.55, 10.36, 6.37], [4.11, 7.42, 10.15], [9.0, 8.52, 0.31], [5.8, 9.62, 10.61], [9.17, 7.03, 5.35], [0.31, 5.07, 1.58], [1.93, 7.59, 8.14], [10.02, 2.16, 5.94], [6.44, 7.19, 2.35], [3.54, 5.11, 8.0], [3.56, 1.32, 0.95], [6.74, 6.26, 7.06], [8.64, 4.41, 7.06], [5.06, 4.46, 1.6], [0.48, 9.49, 9.55], [5.64, 3.45, 6.76], [7.93, 10.36, 2.42], [3.02, 10.27, 8.81], [7.25, 9.34, 8.39], [2.46, 10.53, 3.69], [3.55, 8.07, 5.31], [9.32, 5.79, 10.36]], "Zn": [[5.23, 1.0, 2.09], [2.7, 6.63, 4.31], [7.43, 1.68, 9.71], [8.21, 1.26, 1.62], [2.35, 10.7, 1.79], [5.25, 7.22, 6.12], [4.19, 0.17, 10.21], [3.84, 4.2, 6.26], [0.83, 3.31, 5.6], [8.5, 4.07, 3.29], [4.1, 9.51, 4.26], [0.22, 10.06, 7.76], [10.31, 7.56, 9.82], [7.79, 9.73, 10.24], [1.03, 9.54, 4.66], [6.9, 10.07, 3.99], [10.04, 5.83, 6.62], [10.74, 1.27, 3.04], [2.34, 1.14, 7.73], [7.6, 7.19, 4.04], [4.38, 5.56, 9.74]]}}, "density": {"method": "The volume that VASP's r²SCAN+rVV10 gave after the learned potential's quench.", "known_error": "It was 4% from the measured density (root mean square) in 45 oxide glasses and dense films.", "g_per_cm3": 6.08}, "thermal_conductivity": {"method": "Calculated by the harmonic theory of Allen and Feldman, in r²SCAN+rVV10 without spin, by our plane-wave PAW DFT code. That relaxed the cell's atoms again at its volume, to 0.003 eV/Å, and found its force constants by perturbation theory, at 500 eV and Γ. They were interpolated to 4×4×4 wavevectors, with the long-ranged forces of the Born charges. A mode's diffusivity sums its couplings to the others by the heat flux, and we gave that sum's delta function a Gaussian's standard deviation of 0.96 meV, which is four spacings of the lower half of the modes. The modes have Bose–Einstein statistics, and the structure is frozen at every temperature. Anharmonicity, the long free paths of sound waves, any electrons' heat and a film's interfaces are left out.", "known_error": "It usually reads low, and it failed its check on films. For about 55 bulk oxide glasses at room temperature, it gave a median 0.8 of the measured value, and 0.65 to 1.1 for eight in ten. About a quarter of those were measured as diffusivities, which we multiplied by our own heat capacities. For 19 oxide and nitride films the median was 0.8 too, but that range was 0.5 to 1.6, and it predicted the changes between one laboratory's films no better than assuming none. In–Zn and In–Ga–Zn oxides read 0.45 to 0.75, and no oxide of Hf or Zr could be checked. Other temperatures are nearly unchecked, and the cold values can be much lower still, as Si₃N₄'s was at 100 K.", "at_300_k_w_per_m_k": 0.796, "along_x_y_and_z_at_300_k_w_per_m_k": [0.789, 0.759, 0.838], "by_temperature_w_per_m_k": {"100 K": 0.466, "150 K": 0.599, "200 K": 0.69, "250 K": 0.753, "300 K": 0.796, "400 K": 0.847, "500 K": 0.875, "600 K": 0.891}}, "dielectric_response": {"method": "Perturbation theory in r²SCAN+rVV10 by our DFT code, on a shifted 2×2×2 mesh, with the ions' part from the harmonic modes at Γ. One soft mode can dominate that part in a cell.", "known_error": "These weren't themselves checked against measurements. In 356 oxide cells both constants were a median 2% above those of a method in VASP, whose static constant erred by about 25% against measured oxides. That one was 1.6 to 1.8 times too high for five of nine films with much La or Zr, and only 0.4 to 0.6 of the four highest measured constants, those of Nb₂O₅, SrTa₂O₆, LaLuO₃ and a bismuth borate.", "electronic_dielectric_constant": 4.29, "static_dielectric_constant": 13.6, "mean_born_charges_e": {"Ga": 2.9, "In": 3.2, "O": -2.09, "Zn": 2.15}}, "run_times": ["r²SCAN+rVV10 relaxation, perturbation theory with a field and Allen–Feldman sums in our DFT code (102 atoms): 557 s on 16 vCPUs (AMD EPYC)."]}